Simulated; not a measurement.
{"formula": "K2CaP2O6", "space_group": "C2/m", "property": "refractive index and optical absorption", "method": {"name": "r²SCAN by independent particles, moved to HSE06's gap, without excitons, local fields, phonons or spin–orbit coupling", "program": "dft", "known_error": "In our tests on 54 crystals with direct gaps over 1.2 eV, it missed the refractive index measured below the gap by 3% on average, while Abbe numbers were about a quarter too high, and absorption near the edge was often only half the measured."}, "notes": ["The onsets share the error of HSE06's gap. In our tests on 19 crystals other than halides to which it gave over 6 eV, HSE06 missed the measured gap, mostly an edge of absorption, by 0.65 eV on average, and was usually too narrow.", "Coordinates of k are in the reciprocal axes of the conventional cell.", "The remaining notes are on the crystal's structure and ground state.", "The gap in r²SCAN is typically 20 to 30% too narrow, by our tests."], "values": {"refractive_index_at_long_wavelengths": 1.64, "electronic_permittivity": 2.68, "refractive_index_at_589_nm": 1.65, "refractive_index_at_589_nm_by_polarisation": {"at 13° from c": 1.65, "along b": 1.65, "at 20° from a": 1.66}, "birefringence_at_long_wavelengths": 0.011, "birefringence_at_589_nm": 0.01, "abbe_number": 60, "onset_of_direct_absorption_at_1_per_μm_eV": 7.22, "onset_above_band_gap_eV": 0.65, "onset_of_direct_absorption_at_10_per_μm_eV": 7.61, "direct_absorption_at_589_nm_per_μm": 0, "efficiency_of_an_ideal_solar_cell_0.5_μm_thick_by_direct_absorption_percent": 0.0}, "structure": {"cell": {"a": 10.001, "b": 5.751, "c": 6.708, "beta": 122.58}, "sites": [["K", "4i", 0.2147, 0, 0.6943], ["Ca", "2a", 0, 0, 0], ["P", "4i", 0.4555, 0, 0.3116], ["O", "4i", 0.2742, 0, 0.1772], ["O", "8j", 0.0213, 0.2786, 0.2673]], "relaxed_in": "r²SCAN", "starting_structure": "a calculated one from the Alexandria database"}, "ground_state": {"method": "r²SCAN", "program": "dft", "energy_above_hull_meV_per_atom": 0, "magnetic_order": "none"}, "notes_on_the_results": {"notes": ["Every transition is moved up by 0.90 eV, which makes the least direct gap 7.21 eV, as in HSE06. The band gap in HSE06 is 6.57 eV, and without phonons nothing is absorbed between the two.", "The transition across r²SCAN's least direct gap, at a point near k = (0.1, 0, −0.23), is weak: its Kane energy 2|p|²/m is 0.69 eV, as a mean over polarisations. The first transition at that point whose mean Kane energy is 1 eV or more lies 0.92 eV higher.", "Some polarisation reaches 1 per μm at 7.21 eV, and at 7.46 eV all of them do, a spread of 0.25 eV. The first polarisation lies nearly perpendicular to the ab plane and the last at 8° from a, 89° apart.", "Up to 14 eV, the mean ε₂, smoothed by 0.1 eV, has peaks of 2.4 at 8.2 eV, 3.4 at 8.9 eV, 3.1 at 10.3 eV and 2.8 at 12.4 eV."]}, "run_times": {"this_property": ["HSE06 single point with band energies (11 atoms, 36 k-points, bands at 4 k-points): 29 s on 16 vCPUs (Intel Xeon).", "r²SCAN single point with independent-particle optics (11 atoms, 5×5×5 k-mesh, 80 bands, k·p interpolation between the k-points): 35 s on 4 vCPUs (AMD EPYC).", "r²SCAN single point with independent-particle optics (11 atoms, 5×5×5 k-mesh, 1 k-point for the optics, 29 empty bands): 13 s on 4 vCPUs (AMD EPYC).", "Together these used 11 vCPU-minutes."]}}